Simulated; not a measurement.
{"formula": "Fe6Zn2C", "space_group": "P4/mmm", "property": "magnetic ground state among collinear orders", "method": {"name": "r²SCAN", "program": "dft", "known_error": "On metals of V to Ni other than oxides and halides in our tests, it told rightly whether a magnet has a net moment or is an antiferromagnet in 82 of 96, made strong magnets' net moments 14% too large on average, and gave moments to 13 of 22 that have no magnetic order. Its competing phases and elements may have used any of our builds. Put on one zero, their energies agreed within 0.13 meV per atom in nine of ten, but about one magnetic run in fifty ended in another state."}, "notes": ["The moments are spins alone, and a site's is that within a sphere whose radius is about 0.4 of its atom's shortest bond.", "A label such as Fe1 counts that element's sites, in the structure's order.", "Moments that are too large can reverse the polarisation's sign, as they do in iron.", "r²SCAN puts the magnetic metals Cr, Fe and Co too low in energy beside many of their compounds, so one that has been made can seem unstable, most of all where that element is among its competing phases.", "In our tests r²SCAN made most magnetic metals' net moments too large, a few by over half. A weak moment can be several times too large, and even a large one may not be real."], "caution": "Some of these results are doubtful; see the notes after them.", "values": {"magnetic_order": "ferromagnetic", "kind_of_order_is_decided_in_this_method": true, "net_moment_μB_per_formula_unit": 14.78, "magnetisation_T": 1.67, "site_moments_μB": {"Fe1": 2.85, "Fe2": 2.31, "Fe3": 2.39, "Zn": -0.1, "C": -0.18}, "spin_polarisation_at_fermi_level_percent": -40, "list_of_orders": [{"order": "parallel spins", "energy_meV_per_magnetic_atom": 0}, {"order": "spins opposed in none of the Fe1–Fe3 pairs at 2.46 Å, all of the Fe2–Fe3 pairs at 2.72 Å and none of the Fe2–Fe2 pairs at 2.74 Å", "energy_meV_per_magnetic_atom": 43}, {"order": "spins opposed in none of the Fe1–Fe3 pairs at 2.46 Å, half of the Fe2–Fe3 pairs at 2.72 Å and all of the Fe2–Fe2 pairs at 2.74 Å", "energy_meV_per_magnetic_atom": 50}, {"order": "spins opposed in all of the Fe1–Fe3 pairs at 2.46 Å, none of the Fe2–Fe3 pairs at 2.72 Å and none of the Fe2–Fe2 pairs at 2.74 Å", "energy_meV_per_magnetic_atom": 237}]}, "structure": {"cell": {"a": 3.878, "c": 6.86}, "sites": [["Fe", "2e", 0, 0.5, 0.5], ["Fe", "2f", 0, 0.5, 0], ["Fe", "2g", 0, 0, 0.2787], ["Zn", "2h", 0.5, 0.5, 0.2532], ["C", "1a", 0, 0, 0]], "relaxed_in": "r²SCAN", "starting_structure": "a calculated one, made by putting other elements into a structure from the Materials Project or the Crystallography Open Database and relaxing it with the learned potential PET-OMat"}, "ground_state": {"method": "r²SCAN", "program": "dft", "energy_above_hull_meV_per_atom": 87}, "notes_on_the_results": {"notes": ["By their coarse meshes of k-points, the list's energies can be several meV off.", "The polarisation is averaged over about 0.1 eV, and is negative since it favours the minority spin.", "This is the lowest state found from 26 collinear starts. The list's distances and energies, per Fe, are from rougher runs with fewer k-points, on the structure relaxed from parallel spins. With the two compared states relaxed and with the full k-points, the best other state lies 40 meV per Fe higher. The list leaves out further states, from +53 up."]}}